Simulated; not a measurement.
{"fragment": "TiCl4", "formula": "TiCl4", "covered_by": "H*, 24 in the cell, or 17.1 a nm²", "face": "Al₃Ti(110)", "about": "Part of a network of reactions for the thermal atomic layer deposition of Al3Ti on itself. The slab was cut from the crystal at rev-vdW-DF2's lattice (a = 3.833, c = 8.610 Å), and is 8.1 Å thick, with its lowest 57% of atoms held and Al outermost. In rev-vdW-DF2 it had the lowest surface energy of 23 endings of 9 low-index faces that aren't polar, each in its smallest cell, at chemical potentials midway between those of the film's equilibria with its two neighbouring solids. In rev-vdW-DF2's tests of this slab with Cl, CO and an adatom, a finer k-mesh than the energies' moved an energy of adsorption by up to 0.03 eV (1.9%), a wider cell (where the site was the same) by 0.007 eV (0.5%), and more held layers by 0.07 eV (4.5%), where the percentages are of those energies' mean size.", "method": "Plane-wave PAW DFT in our DFT code. rev-vdW-DF2 made the structures and vibrations, from starts that learned potentials proposed, and r²SCAN+rVV10, optB88-vdW and RPBE are single points on those structures. optB88-vdW is close kin to rev-vdW-DF2, so their agreement shows little. RPBE has no dispersion, so it binds large fragments too weakly, to the slab and to each other. A star marks what is adsorbed. Energies are electronic, with no zero-point energy unless they say so. PET-MAD ran with D3 dispersion. The slab is Al66Ti18, with its lowest 48 atoms held, in a cell of 1.40 nm² by 27.5 Å, with a dipole correction. Its k-mesh is 2×2 shifted for structures and 3×3 shifted for energies, which are extrapolated from a Gaussian smearing of 0.2 eV. Each energy had a search for lower electronic states. rev-vdW-DF2's also tested for a magnet, and the other methods have spin only where it found one. In a bond or a structure the slab's atoms are marked (s) and the layer's (l), and z is from the slab's highest atom under the layer alone. Atoms count as bonded within 1.22 times the sum of their covalent radii plus 0.1 Å, and hollows of different stacking aren't told apart. Wavenumbers are with the slab held still, so by the reduced mass the stretch of a bond to one of its atoms is too low, by up to about half where that atom is much the lighter. The layer is held still too, so the stretch of a heavy atom's bond to one of its light atoms can be several times too low. The layer's copies are spectators, and whatever the equation names is added to them. Every structure has that same count, which stay whole on the slab but are arranged anew, and its energy is taken against the layer alone, as its own search arranged it, which needn't be the lowest way. What is added can squeeze the spectators into the rest of a small cell, which can cost more than on a wide face at this coverage. Only a metal atom that is added, bare or in a complex, may bond to spectators, and not if one of its ligands is their like. Any other bond to one counts as another species, and so as another step. Whether such a layer would form, or last at a process's temperature, isn't tested here.", "the_layer_alone_in_rev-vdW-DF2": {"copies_by_their_bonds": {"H to 2 Al": 11, "H to 1 Al and 1 Ti": 8, "H to 2 Al and 1 Ti": 5}}, "known_errors": ["Against 9 binding energies of H, O and small molecules on Ru, Rh and Ir, derived from measurements, the mean absolute error was 0.33 eV (29% of the mean size) in rev-vdW-DF2, 0.49 (43%) in r²SCAN+rVV10, 0.33 (29%) in optB88-vdW and 0.29 (25%) in RPBE. In rev-vdW-DF2, all of them were too strong. RPBE's error is mostly that of NH₃ and two alkanes, which it binds too weakly or not at all. In rev-vdW-DF2, 7 differences between them of over 0.2 eV (0.61 on average) were 25% off, and 100% had the right sign. So rev-vdW-DF2 missed our pass mark (0.2 eV and 25%, with differences under 50% off and 85% right in sign). Trends between faces are barely tested. No measured case had a halogen, a precursor or a large ligand, or was on Mo or a compound.", "In all 26 whole reactions that were checked against tabulated enthalpies (of metal halides, carbonyls and RuO₄), all four methods put the way from the gaseous precursor to the film too far uphill, by a mean 1.6 to 1.9 eV a molecule (47% to 57% of the mean size). Their spread doesn't show this error, and how it's shared among the steps is unknown.", "That check is of clean faces. Among spectators only two values were checked, water's binding among O on Ru and CO's barrier to burning among O on Rh (with 0.44 of a layer, against the measured 0.5), and the mean absolute error was 0.18 eV (20% of the mean size) in rev-vdW-DF2, 0.33 (37%) in r²SCAN+rVV10, 0.18 (21%) in optB88-vdW and 0.27 (30%) in RPBE. These are too few for a pass.", "A lower arrangement may exist. A fragment that is no step's reactant has seldom had such a start.", "Of 161 random states and tops on covered faces, a search twice as long from another seed found one lower by over 0.1 eV for 29 (18%), by 1.12 eV at most, and only a higher one for 25. It found one for 1 of the 2 that had none.", "In 14 random cases with no spin in the narrower cells, VASP's r²SCAN+rVV10 gave the saddles' heights over their two ends within 0.008 eV of this program's on average (1.0% of their mean size), and 0.04 eV at worst."], "search": "The learned potential PET-MAD relaxed 56 starts, and then 120 changes to the lowest. The starts brought the free molecule down onto the layer or into a hole in it, or took its poses from the clean face, so a lower form may lie behind a barrier. Some were set aside, as one of the slab's atoms left its site (1 start). Another learned potential relaxed the lowest again. DFT relaxed 7 of the proposed structures.", "reaction": "TiCl4(g) → TiCl4*", "its_energy_eV": {"covered": {"rev-vdW-DF2": -1.24, "r²SCAN+rVV10": -1.59, "optB88-vdW": -1.44, "RPBE": -0.1, "range": "1.49 eV, 136% of their mean size (0.35 eV without RPBE)", "signs": "agree"}, "clean": {"rev-vdW-DF2": -2.34, "r²SCAN+rVV10": -2.47, "optB88-vdW": -2.37, "RPBE": -1.07}}, "rise_from_the_clean_face_eV": {"rev-vdW-DF2": 1.1, "r²SCAN+rVV10": 0.88, "optB88-vdW": 0.93, "RPBE": 0.97, "range": "0.22 eV, 23% of their mean size (0.22 eV without RPBE)", "signs": "agree"}, "entrance": "PET-MAD pressed the molecule through the layer onto the slab and lifted it off in several ways, and DFT relaxed only the highest point of the lowest one or two, with the height of its centre held and springs that keep its bonds from stretching far, which can raise it. A point whose layer then moved by over 0.8 Å is passed over, so the easiest way in may be lower. It lay 3.4 Å from the slab, and at -0.44 eV against the free molecule in rev-vdW-DF2. So no clear barrier over the gas was seen, but the potential may hide one further in.", "in_rev-vdW-DF2": {"bonded": "Ti to 1 Al; Cl to 1 Al (×2); Ti to a spectator's H", "bonded_on_the_clean_face": "Ti to 4 Al and 1 Ti; Cl to 1 Al (×4)", "bonds_to_the_slab_Å": {"Ti1–Al(s)": [3.07], "Cl2–Al(s)": [2.35], "Cl5–Al(s)": [2.36]}, "own_bonds_Å": {"Ti1–Cl2": 2.49, "Ti1–Cl3": 2.21, "Ti1–Cl4": 2.24, "Ti1–Cl5": 2.48}, "bader_charge_e": -0.83, "bader_charges_e": {"Ti1": 1.76, "Cl2": -0.74, "Cl3": -0.53, "Cl4": -0.58, "Cl5": -0.74}, "work_function_eV": {"the_layer_alone": 4.11, "with_it": 4.81}, "moment_of_the_cell_μB": 0.71, "to_the_nearest_spectators_Å": ["Ti1–H(l) 1.80", "Ti1–H(l) 2.76", "Cl2–H(l) 2.89"], "structure_Å": "Ti1 0.00 0.00 2.68; Cl2 -2.43 -0.23 2.21; Cl3 -0.28 1.33 4.41; Cl4 0.36 -2.18 3.01; Cl5 2.37 0.60 2.26; Al(s) -0.28 0.73 -0.29; Al(s) -3.09 0.44 0.06; Al(s) 2.54 0.66 -0.09; H(l) -0.12 1.15 1.31; H(l) 1.03 -0.48 0.16; H(l) -4.42 1.36 0.84"}, "notes": ["TiCl4* is bound differently on the clean face (Ti to 4 Al and 1 Ti; Cl to 1 Al (×4)), so the two faces' values are of unlike states."], "doubts": ["Some of these results are doubtful; see the notes after them."], "notes_on_the_results": {"doubts": ["In rev-vdW-DF2 1 of 7 starts of TiCl4* didn't stay as they were. The lowest of those became TiCl3* + Cl*, 0.23 eV below the given state, which may be short-lived."]}, "run_times": ["a search for a fragment's layers with the learned potential PET-MAD (117 atoms): 3,284 s on 16 vCPUs (AMD EPYC).", "anneals by molecular dynamics, and relaxations with a learned potential, and not DFT (108 atoms): 107 s on one shared H100.", "relaxations with a learned potential, and not DFT, 2 runs (108 to 113 atoms): 2 s each on one shared H100.", "rev-vdW-DF2 relaxation of a slab in our DFT code, 12 runs (108 to 113 atoms): 65 to 614 s each on 16 vCPUs (AMD EPYC, Intel Xeon).", "rev-vdW-DF2 single point on a slab in our DFT code, with a search for lower electronic states, 3 runs (108 atoms): 59 to 300 s each on 16 vCPUs (AMD EPYC, Intel Xeon).", "a search for a fragment's poses with the learned potential PET-MAD (89 atoms): 658 s on 16 vCPUs (AMD EPYC).", "a search for a fragment's poses among spectators with the learned potential PET-MAD (113 atoms): 993 s on 16 vCPUs (AMD EPYC).", "r²SCAN+rVV10 single point on a slab in our DFT code, with a search for lower electronic states (108 atoms): 124 s on 16 vCPUs (AMD EPYC).", "optB88-vdW single point on a slab in our DFT code, with a search for lower electronic states (108 atoms): 44 s on 16 vCPUs (AMD EPYC).", "RPBE single point on a slab in our DFT code, with a search for lower electronic states (108 atoms): 29 s on 16 vCPUs (AMD EPYC).", "rev-vdW-DF2 single point on a slab in our DFT code, with a search for lower electronic states, 2 runs (113 atoms): 190 to 301 s each on 32 vCPUs (AMD EPYC, Intel Xeon).", "rev-vdW-DF2 force constants of an adsorbate by finite differences in our DFT code (113 atoms): 825 s on 16 vCPUs (Intel Xeon).", "r²SCAN+rVV10 single point on a slab in our DFT code, with a search for lower electronic states, 2 runs (113 atoms): 252 to 479 s each on 32 vCPUs (AMD EPYC).", "optB88-vdW single point on a slab in our DFT code, with a search for lower electronic states, 2 runs (113 atoms): 129 to 290 s each on 32 vCPUs (AMD EPYC, Intel Xeon).", "RPBE single point on a slab in our DFT code, with a search for lower electronic states, 2 runs (113 atoms): 70 to 111 s each on 32 vCPUs (AMD EPYC).", "rev-vdW-DF2 relaxation with a molecule's height held in our DFT code, with the learned potential PET-MAD choosing the steps, 2 runs (113 atoms): 282 to 649 s each on 16 vCPUs (AMD EPYC, Intel Xeon)."]}